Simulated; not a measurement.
{"formula": "Zn3Ta2O8", "space_group": "C2/c", "property": "pair of antisites", "of": {"defect": "Ta and Zn on each other's sites", "ends_as": "another defect, in which an exchanged atom lies far from the site that it was given", "charge": 0}, "method": {"name": "r²SCAN supercell, relaxed in a fixed cell", "program": "dft", "known_error": "It wasn't checked against measurement; in seven tests a larger cell changed it by up to 0.34 eV, and may change it by more where the two atoms aren't neighbours or leave their sites."}, "notes": ["Two nearby atoms of unlike elements, from among Ta and Zn, were exchanged in a supercell of 130 atoms that repeats every 12.7 Å, and all atoms were relaxed in the fixed cell.", "Only the neutral defect was calculated, though in a crystal with a gap a charged one may cost less.", "An element's sites are numbered in the order in which the structure lists them.", "The values leave out spin–orbit coupling.", "The remaining notes are on the crystal's structure and ground state.", "In a wide-gap oxide of Ti, V, Nb, Ta, Mo or W, the gap in r²SCAN is typically 0 to 15% below the measured edge of absorption, by our tests."], "values": {"energy_to_exchange_two_nearby_atoms_eV": 2.39}, "structure": {"cell": {"a": 8.866, "b": 8.41, "c": 9.504, "beta": 116.1}, "sites": [["Zn", "4e", 0, 0.2378, 0.25], ["Zn", "8f", 0.1579, 0.4778, 0.9954], ["Ta", "8f", 0.0813, 0.1424, 0.6272], ["O", "8f", 0.04, 0.1014, 0.1045], ["O", "8f", 0.0548, 0.3639, 0.5905], ["O", "8f", 0.15, 0.1345, 0.8552], ["O", "8f", 0.1968, 0.3767, 0.3547]], "relaxed_in": "r²SCAN", "starting_structure": "a calculated one from the Materials Project"}, "ground_state": {"method": "r²SCAN", "program": "dft", "energy_above_hull_meV_per_atom": 0, "magnetic_order": "none"}, "notes_on_the_results": {"notes": ["The cheapest pair is Ta–Zn2 (3.41 Å), whose exchange takes 2.39 eV.", "The exchanged Ta ends 1.3 Å from the site that it was given, so the energy is that of what the swap turns into, and not of a plain pair of antisites. The distances that shorten by 0.4 Å or more, to under 3.6 Å, are 1 O–Ta from 3.17 to 1.96 Å, 1 O–Ta from 3.67 to 2.18 Å, 1 Ta–Ta from 4.31 to 3.24 Å, 1 O–Ta from 3.28 to 2.30 Å, 1 Ta–Zn from 4.15 to 3.44 Å, 1 Ta–Zn from 4.26 to 3.60 Å and 4 more, which may include new bonds. One Ta atom moves by 1.3 Å.", "The crystal's gap in r²SCAN is 4.26 eV, and the swap leaves 8.0 electrons in it, about 0.6 eV above the valence band (from 0.3 to 0.9 eV in this cell). Its empty levels lie down to about 0.1 eV under the conduction band, and further filled levels lie up to about 0.1 eV above the valence band.", "A learned potential (PET-OMat) gave DFT its first guesses, and found no other low minimum by pushing the atoms around this pair, leaving aside any in which it goes back. Also relaxed: Ta–Zn2 (3.60 Å), 0.48 eV higher; Ta–Zn1 (3.43 Å), 0.55 eV higher; Ta–Zn2 (3.32 Å), 0.62 eV higher; Ta–Zn2 (3.45 Å), 0.73 eV higher. Further pairs were relaxed only with that potential, which puts Ta–Zn1 (3.51 Å), Ta–Zn1 (3.58 Å) and Ta–Zn2 (3.54 Å) higher, though it can misrank them."]}, "run_times": {"this_property": ["The learned potential PET-OMat, relaxations of a supercell with an antisite pair (130 atoms, 8 defect positions): 2.8 min on 16 vCPUs (AMD EPYC).", "r²SCAN relaxation in a fixed cell, 6 runs (130 atoms, 8 k-points): from 85 s to 1.9 min (both of those: 5 steps) on 16 vCPUs, summing to 9.9 min.", "r²SCAN single point, 11 runs (130 atoms): from 81 s (12 k-points) to 4.0 min (8 k-points, spin-polarised) on 16 vCPUs, summing to 22 min.", "r²SCAN single point, 2 runs (26 atoms): 17 s (60 k-points) and 18 s (40 k-points) on 4 vCPUs.", "Together these used 9.4 vCPU-hours.", "Its runs, timed or not, include those on the perfect crystal."]}}